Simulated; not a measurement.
{"series": "XPS lines: one dangling bond's passivants (at H114, a dangling bond on Si, backed by two Ge and one O) in a stack of HfO₂/SiO₂ on Si₀.₇₅Ge₀.₂₅(001), by the passivant", "what_changes": "the passivant. The atom with the hole differs too, as each member says", "about": "These values are gathered from the members' own records, and the series may have further members that aren't given here. A pair of members is compared in the methods that have both. The methods disagree on it if two put it in opposite orders, each by more than any stated margin, and it's otherwise too close to tell if one is within that margin. Signs are counted likewise. A percentage is null where the mean size is within the margin. Agreement between methods doesn't show that they're right.", "quantities": [{"quantity": "the change that the defect makes in an atom's Ge 2p binding energy, in eV, with the defect in charge 0", "methods_and_checks": ["XPS binding energies by ΔSCF in VASP 6.6.1, with plane waves to 420 eV and PAW potentials, in the screened hybrid HSE06, the meta-GGA r²SCAN and the GGA PBEsol, each self-consistent. A binding energy is the total energy with one core electron taken from one atom, less the ground state's, with the atoms held. The valence electrons relax about the hole. The hole is spherical and has no spin, and the other core electrons are frozen, so there are no multiplets, spin–orbit splittings, satellites or widths. The structures were relaxed beforehand in our DFT code's HSE06. The runs have the one k-point (¼, ¼, ¼). The electron leaves the cell, and the hole's periodic images are removed by this study's own solution of Komsa and Pasquarello's model, with the layers' calculated optical permittivities. That leaves a lone hole at its nearest interface, with the thick layer on each side going on for ever, and with any layer of under 8.5 Å between them as it is. No layer has free carriers. The defect has the lowest form that a search found near its site, from starts that were built by rule or proposed by learned potentials. It's named as it was built, and its bonds show what it became. Only a few of the added and near atoms have a hole. Most near ones were picked for a bond to an added atom or for the largest change of their potential in our DFT code, so they aren't typical. Each charge has the spin that a search for lower electronic states found in our DFT code, and keeps it with the hole. Of the charges that stayed at the defect, those given are up to three that HSE06 has lowest as the Fermi level crosses the gap of Si₀.₇₅Ge₀.₂₅, with the one at its top, and the neutral one of a bare O vacancy. None under −4 was tried, and those over +4 only for some impurities and added protons. The defect's own images are removed by that model too, with static permittivities, and its cell is lined up with the clean stack at the far atoms. Each binding energy is calculated as a difference from the same line in a gas. A shift uses no measured value. The valence edge of Si₀.₇₅Ge₀.₂₅ is its bulk's, at the layer's middle in the clean stack, in each functional's own bands, and a crystal's includes spin–orbit coupling. Its distance from this cell's last filled level is our DFT code's, with r²SCAN's for PBEsol. A measurement from the Fermi level is higher by that level's height over the edge. Against measurements, this study's HSE06 values (r²SCAN's at metals) were off on average by 0.32 eV (28.4%) in 55 shifts of atoms at interfaces or defects (with the right sign in 50 of the 51 of 0.3 eV or more), 0.33 eV (12.1%) in 16 shifts between layers (with the right sign in 16 of the 16 of 0.3 eV or more) and 0.42 eV (42% of a typical shift of 1 eV) in 38 lines counted from another element's or from a metal's Fermi level. Our marks are 25% with nine right signs in ten for each of the first two groups, and 0.5 eV for the third. By those, the first misses. Without GeO₂'s values, whose miss led us to change Ge's PAW file, the first group was 0.29 eV (26.6%) off, and the first misses. 49 more measured values have no calculated one. A measured peak's assignment to a bonding is itself often inferred, and some were measured on another shell, as Ga's and Ge's 3d. Of the shifts in the first two groups, Ge's 5 were 0.70 eV (39%) off, too small. As a test of the frozen core, HSE06's shifts between gas molecules were set against all-electron ΔSCF in PySCF: Ge 2p was, on average over 4 shifts, 0.04 eV (1%) too large. Each value is one atom's, in one small model, and atoms of one bonding differ by a few tenths of an eV in a glass. The core is frozen but for the hole."], "members": [{"member": "a dangling bond on Si, backed by two Ge and one O, with Al in place of the Si (built at H114 and Si4), 0.7 Å into the Si₀.₇₅Ge₀.₂₅ from interface 4: Ge15, bonded to the added Al, with bonds to two Si, one Al and one Ge", "HSE06": -0.19, "r²SCAN": -0.18, "PBEsol": -0.17}, {"member": "a dangling bond on Si, backed by two Ge and one O, with B in place of the Si (built at H114 and Si4), 0.9 Å into the Si₀.₇₅Ge₀.₂₅ from interface 4: Ge15, bonded to the added B, with bonds to two Si, one B and one Ge", "HSE06": -0.04, "r²SCAN": -0.04, "PBEsol": -0.04}, {"member": "a dangling bond on Si, backed by two Ge and one O, with P in place of the Si (built at H114 and Si4), 0.3 Å into the Si₀.₇₅Ge₀.₂₅ from interface 4: Ge15, bonded to the added P, with bonds to two Si, one Ge and one P", "HSE06": 0.15, "r²SCAN": 0.14, "PBEsol": 0.12}, {"member": "a dangling bond on Si, backed by two Ge and one O, with Sb in place of the Si (built at H114 and Si4), at interface 4: Ge15, bonded to the added Sb, with bonds to two Si, one Ge and one Sb", "HSE06": 0.06, "r²SCAN": 0.06, "PBEsol": 0.05}], "agreement": {"margin": 0.1, "all methods": {"on_each_member's_sign": {"agree": 2, "disagree": 0, "too_close_to_tell": 2}, "on_each_pair's_order": {"agree": 4, "disagree": 0, "too_close_to_tell": 2}}, "r²SCAN against HSE06": {"on_each_member's_sign": {"agree": 2, "disagree": 0, "too_close_to_tell": 2}, "on_each_pair's_order": {"agree": 4, "disagree": 0, "too_close_to_tell": 2}, "mean_difference": 0.0, "mean_absolute_difference_as_percent_of_the_mean_size": 4.5, "mean_absolute_difference_in_changes_between_members_as_percent_of_their_mean_size": 5.4}, "PBEsol against HSE06": {"on_each_member's_sign": {"agree": 2, "disagree": 0, "too_close_to_tell": 2}, "on_each_pair's_order": {"agree": 4, "disagree": 0, "too_close_to_tell": 2}, "mean_difference": -0.005, "mean_absolute_difference_as_percent_of_the_mean_size": 13.6, "mean_absolute_difference_in_changes_between_members_as_percent_of_their_mean_size": 14.3}}}, {"quantity": "the change that the defect makes in an atom's O 1s binding energy, in eV, with the defect in charge 0", "methods_and_checks": ["XPS binding energies by ΔSCF in VASP 6.6.1, with plane waves to 420 eV and PAW potentials, in the screened hybrid HSE06, the meta-GGA r²SCAN and the GGA PBEsol, each self-consistent. A binding energy is the total energy with one core electron taken from one atom, less the ground state's, with the atoms held. The valence electrons relax about the hole. The hole is spherical and has no spin, and the other core electrons are frozen, so there are no multiplets, spin–orbit splittings, satellites or widths. The structures were relaxed beforehand in our DFT code's HSE06. The runs have the one k-point (¼, ¼, ¼). The electron leaves the cell, and the hole's periodic images are removed by this study's own solution of Komsa and Pasquarello's model, with the layers' calculated optical permittivities. That leaves a lone hole at its nearest interface, with the thick layer on each side going on for ever, and with any layer of under 8.5 Å between them as it is. No layer has free carriers. The defect has the lowest form that a search found near its site, from starts that were built by rule or proposed by learned potentials. It's named as it was built, and its bonds show what it became. Only a few of the added and near atoms have a hole. Most near ones were picked for a bond to an added atom or for the largest change of their potential in our DFT code, so they aren't typical. Each charge has the spin that a search for lower electronic states found in our DFT code, and keeps it with the hole. Of the charges that stayed at the defect, those given are up to three that HSE06 has lowest as the Fermi level crosses the gap of Si₀.₇₅Ge₀.₂₅, with the one at its top, and the neutral one of a bare O vacancy. None under −4 was tried, and those over +4 only for some impurities and added protons. The defect's own images are removed by that model too, with static permittivities, and its cell is lined up with the clean stack at the far atoms. Each binding energy is calculated as a difference from the same line in a gas, and put on an absolute scale by the measured O 1s at 539.9 eV in H₂O (as given in Huang, J. Chem. Theory Comput., 20, 7990, 2024). A shift uses no measured value. The valence edge of Si₀.₇₅Ge₀.₂₅ is its bulk's, at the layer's middle in the clean stack, in each functional's own bands, and a crystal's includes spin–orbit coupling. Its distance from this cell's last filled level is our DFT code's, with r²SCAN's for PBEsol. A measurement from the Fermi level is higher by that level's height over the edge. Against measurements, this study's HSE06 values (r²SCAN's at metals) were off on average by 0.32 eV (28.4%) in 55 shifts of atoms at interfaces or defects (with the right sign in 50 of the 51 of 0.3 eV or more), 0.33 eV (12.1%) in 16 shifts between layers (with the right sign in 16 of the 16 of 0.3 eV or more) and 0.42 eV (42% of a typical shift of 1 eV) in 38 lines counted from another element's or from a metal's Fermi level. Our marks are 25% with nine right signs in ten for each of the first two groups, and 0.5 eV for the third. By those, the first misses. Without GeO₂'s values, whose miss led us to change Ge's PAW file, the first group was 0.29 eV (26.6%) off, and the first misses. 49 more measured values have no calculated one. A measured peak's assignment to a bonding is itself often inferred, and some were measured on another shell, as Ga's and Ge's 3d. Of the shifts in the first two groups, O's 12 were 0.50 eV (32.1%) off. As a test of the frozen core, HSE06's shifts between gas molecules were set against all-electron ΔSCF in PySCF: O 1s was, on average over 15 shifts, 0.02 eV (1%) off. Each value is one atom's, in one small model, and atoms of one bonding differ by a few tenths of an eV in a glass. The core is frozen but for the hole."], "members": [{"member": "a dangling bond on Si, backed by two Ge and one O, with Al in place of the Si (built at H114 and Si4), 0.7 Å into the Si₀.₇₅Ge₀.₂₅ from interface 4: O110, bonded to the added Al, with bonds to one Al and one Si", "HSE06": -0.6, "r²SCAN": -0.61, "PBEsol": -0.6}, {"member": "a dangling bond on Si, backed by two Ge and one O, with B in place of the Si (built at H114 and Si4), 0.9 Å into the Si₀.₇₅Ge₀.₂₅ from interface 4: O110, bonded to the added B, with bonds to one B and one Si", "HSE06": 0.55, "r²SCAN": 0.52, "PBEsol": 0.51}, {"member": "a dangling bond on Si, backed by two Ge and one O, with Br (built at H114), 0.6 Å into the amorphous SiO₂ from interface 4: O110, 2.2 Å from the defect's centre, with bonds to two Si", "HSE06": 0.06, "r²SCAN": 0.07, "PBEsol": 0.05}, {"member": "a dangling bond on Si, backed by two Ge and one O, with CH₃ (built at H114), 1.1 Å into the amorphous SiO₂ from interface 4: O110, 2.7 Å from the defect's centre, with bonds to two Si", "HSE06": -0.11, "r²SCAN": -0.11, "PBEsol": -0.1}, {"member": "a dangling bond on Si, backed by two Ge and one O, with Cl (built at H114), 0.5 Å into the amorphous SiO₂ from interface 4: O110, 2.1 Å from the defect's centre, with bonds to two Si", "HSE06": 0.08, "r²SCAN": 0.08, "PBEsol": 0.07}, {"member": "a dangling bond on Si, backed by two Ge and one O, with OH (built at H114), 0.4 Å into the amorphous SiO₂ from interface 4: O115, 3.0 Å from the defect's centre, with bonds to two Si", "HSE06": 0.23, "r²SCAN": 0.23, "PBEsol": 0.23}, {"member": "a dangling bond on Si, backed by two Ge and one O, with P in place of the Si (built at H114 and Si4), 0.3 Å into the Si₀.₇₅Ge₀.₂₅ from interface 4: O110, bonded to the added P, with bonds to one P and one Si", "HSE06": 0.15, "r²SCAN": 0.17, "PBEsol": 0.18}, {"member": "a dangling bond on Si, backed by two Ge and one O, with S (built at H114), 0.8 Å into the amorphous SiO₂ from interface 4: O110, 2.3 Å from the defect's centre, with bonds to two Si", "HSE06": -0.57, "r²SCAN": -0.61, "PBEsol": -0.56}, {"member": "a dangling bond on Si, backed by two Ge and one O, with Sb in place of the Si (built at H114 and Si4), at interface 4: O110, bonded to the added Sb, with bonds to one Sb and one Si", "HSE06": -0.85, "r²SCAN": -0.85, "PBEsol": -0.8}], "agreement": {"margin": 0.1, "all methods": {"on_each_member's_sign": {"agree": 6, "disagree": 0, "too_close_to_tell": 3}, "on_each_pair's_order": {"agree": 31, "disagree": 0, "too_close_to_tell": 5}}, "r²SCAN against HSE06": {"on_each_member's_sign": {"agree": 7, "disagree": 0, "too_close_to_tell": 2}, "on_each_pair's_order": {"agree": 31, "disagree": 0, "too_close_to_tell": 5}, "mean_difference": -0.00556, "mean_absolute_difference_as_percent_of_the_mean_size": 3.4, "mean_absolute_difference_in_changes_between_members_as_percent_of_their_mean_size": 3.9}, "PBEsol against HSE06": {"on_each_member's_sign": {"agree": 6, "disagree": 0, "too_close_to_tell": 3}, "on_each_pair's_order": {"agree": 31, "disagree": 0, "too_close_to_tell": 5}, "mean_difference": 0.00444, "mean_absolute_difference_as_percent_of_the_mean_size": 5.0, "mean_absolute_difference_in_changes_between_members_as_percent_of_their_mean_size": 5.5}}}, {"quantity": "the change that the defect makes in an atom's Si 2p binding energy, in eV, with the defect in charge 0", "methods_and_checks": ["XPS binding energies by ΔSCF in VASP 6.6.1, with plane waves to 420 eV and PAW potentials, in the screened hybrid HSE06, the meta-GGA r²SCAN and the GGA PBEsol, each self-consistent. A binding energy is the total energy with one core electron taken from one atom, less the ground state's, with the atoms held. The valence electrons relax about the hole. The hole is spherical and has no spin, and the other core electrons are frozen, so there are no multiplets, spin–orbit splittings, satellites or widths. The structures were relaxed beforehand in our DFT code's HSE06. The runs have the one k-point (¼, ¼, ¼). The electron leaves the cell, and the hole's periodic images are removed by this study's own solution of Komsa and Pasquarello's model, with the layers' calculated optical permittivities. That leaves a lone hole at its nearest interface, with the thick layer on each side going on for ever, and with any layer of under 8.5 Å between them as it is. No layer has free carriers. The defect has the lowest form that a search found near its site, from starts that were built by rule or proposed by learned potentials. It's named as it was built, and its bonds show what it became. Only a few of the added and near atoms have a hole. Most near ones were picked for a bond to an added atom or for the largest change of their potential in our DFT code, so they aren't typical. Each charge has the spin that a search for lower electronic states found in our DFT code, and keeps it with the hole. Of the charges that stayed at the defect, those given are up to three that HSE06 has lowest as the Fermi level crosses the gap of Si₀.₇₅Ge₀.₂₅, with the one at its top, and the neutral one of a bare O vacancy. None under −4 was tried, and those over +4 only for some impurities and added protons. The defect's own images are removed by that model too, with static permittivities, and its cell is lined up with the clean stack at the far atoms. Each binding energy is calculated as a difference from the same line in a gas, and put on an absolute scale by the measured Si 2p at 107.3 eV in SiH₄ (as given in Ozaki, arXiv:1607.05544, 2016). A shift uses no measured value. The valence edge of Si₀.₇₅Ge₀.₂₅ is its bulk's, at the layer's middle in the clean stack, in each functional's own bands, and a crystal's includes spin–orbit coupling. Its distance from this cell's last filled level is our DFT code's, with r²SCAN's for PBEsol. A measurement from the Fermi level is higher by that level's height over the edge. Against measurements, this study's HSE06 values (r²SCAN's at metals) were off on average by 0.32 eV (28.4%) in 55 shifts of atoms at interfaces or defects (with the right sign in 50 of the 51 of 0.3 eV or more), 0.33 eV (12.1%) in 16 shifts between layers (with the right sign in 16 of the 16 of 0.3 eV or more) and 0.42 eV (42% of a typical shift of 1 eV) in 38 lines counted from another element's or from a metal's Fermi level. Our marks are 25% with nine right signs in ten for each of the first two groups, and 0.5 eV for the third. By those, the first misses. Without GeO₂'s values, whose miss led us to change Ge's PAW file, the first group was 0.29 eV (26.6%) off, and the first misses. 49 more measured values have no calculated one. A measured peak's assignment to a bonding is itself often inferred, and some were measured on another shell, as Ga's and Ge's 3d. Of the shifts in the first two groups, Si's 36 were 0.20 eV (10.8%) off. As a test of the frozen core, HSE06's shifts between gas molecules were set against all-electron ΔSCF in PySCF: Si 2p was, on average over 5 shifts, 0.26 eV (12%) too large. Each value is one atom's, in one small model, and atoms of one bonding differ by a few tenths of an eV in a glass. The core is frozen but for the hole."], "members": [{"member": "a dangling bond on Si, backed by two Ge and one O, with Br (built at H114), 0.6 Å into the amorphous SiO₂ from interface 4: Si4, bonded to the added Br, with bonds to two Ge, one Br and one O", "HSE06": 0.64, "r²SCAN": 0.61, "PBEsol": 0.56}, {"member": "a dangling bond on Si, backed by two Ge and one O, with CH₃ (built at H114), 1.1 Å into the amorphous SiO₂ from interface 4: Si4, bonded to the added C, with bonds to two Ge, one C and one O", "HSE06": -0.09, "r²SCAN": -0.09, "PBEsol": -0.07}, {"member": "a dangling bond on Si, backed by two Ge and one O, with Cl (built at H114), 0.5 Å into the amorphous SiO₂ from interface 4: Si4, bonded to the added Cl, with bonds to two Ge, one Cl and one O", "HSE06": 0.7, "r²SCAN": 0.67, "PBEsol": 0.62}, {"member": "a dangling bond on Si, backed by two Ge and one O, with OH (built at H114), 0.4 Å into the amorphous SiO₂ from interface 4: Si4, bonded to the added O, with bonds to two Ge and two O", "HSE06": 0.49, "r²SCAN": 0.49, "PBEsol": 0.45}, {"member": "a dangling bond on Si, backed by two Ge and one O, with S (built at H114), 0.8 Å into the amorphous SiO₂ from interface 4: Si4, bonded to the added S, with bonds to two Ge, one O and one S", "note": "In HSE06, r²SCAN and PBEsol the hole on Si4 in charge 0 moves the unpaired electrons among the defect's atoms, which is counted in its screening, though sudden photoemission need not do that.", "HSE06": -0.53, "r²SCAN": -0.59, "PBEsol": -0.54}], "agreement": {"margin": 0.1, "all methods": {"on_each_member's_sign": {"agree": 4, "disagree": 0, "too_close_to_tell": 1}, "on_each_pair's_order": {"agree": 9, "disagree": 0, "too_close_to_tell": 1}}, "r²SCAN against HSE06": {"on_each_member's_sign": {"agree": 4, "disagree": 0, "too_close_to_tell": 1}, "on_each_pair's_order": {"agree": 9, "disagree": 0, "too_close_to_tell": 1}, "mean_difference": -0.024, "mean_absolute_difference_as_percent_of_the_mean_size": 4.9, "mean_absolute_difference_in_changes_between_members_as_percent_of_their_mean_size": 4.7}, "PBEsol against HSE06": {"on_each_member's_sign": {"agree": 4, "disagree": 0, "too_close_to_tell": 1}, "on_each_pair's_order": {"agree": 9, "disagree": 0, "too_close_to_tell": 1}, "mean_difference": -0.038, "mean_absolute_difference_as_percent_of_the_mean_size": 9.4, "mean_absolute_difference_in_changes_between_members_as_percent_of_their_mean_size": 8.5}}}]}